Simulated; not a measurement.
{"material": "amorphous Al₀.₆Ti₀.₄O₁.₇ on Si", "family": "amorphous insulators on silicon, germanium and other cubic channels", "design": {"channel": "Si", "host": "Al", "guest": "Ti", "share": 0.4, "nitrogen": 0}, "what": "one cell of amorphous Al₀.₆Ti₀.₄O₁.₇", "formula": "Al26Ti17O73", "method": "Quenched from the melt with the learned potential PET-MAD, which also gave the vibrations, and relaxed with its cell in r²SCAN (our DFT code). The gap with vibrations is from one snapshot, so its difference from the gap at rest is noisy. A gap is at Γ. It passes over one filled level for every 20 anions, and up to as many empty ones that are spread over fewer than ten atoms. The optical permittivity is from r²SCAN in VASP.", "check_against_measurements": {"summary": "This method failed its check, against internal photoemission from one group on 12 channels and photoemission from seven groups on silicon. Between channels, a change in the insulator's conduction edge over the channel's valence edge was 0.68 eV off (root mean square), where 0.5 was allowed and predicting no change gives 0.70. A change of insulator was 0.69 eV off for electrons, against 0.64, and 0.87 for holes, against 0.92. Without silica, both were about twice as far off as predicting no change. Against internal photoemission, the conduction edges of insulators other than silica lay 0.5 eV too low on silicon, on average, and 0.5 eV too high on germanium. Barriers for holes were 0.7 eV too high on average, and Al₂O₃'s and HfO₂'s on silicon 0.9 to 2.3 eV too high. Nine of the alloy channels weren't compared, SiGe among them. The channel's gap, which the barrier for electrons subtracts, is unchecked, as are the density, the permittivity and the bonds.", "properties": {}}, "caveats": ["By our own rule, a cell is partly crystallised if its cations' strongest Bragg peak is over half a perfect crystal's. Glassy ones have 0.15 to 0.4 of it, and some lie between.", "The hybrid's gaps of these glasses can miss those of real films by about 2 eV either way. Silica's is 9.9 eV against a measured 8.9 (Afanas'ev and Stesmans, 2000)."], "quench_ps": 13.8, "partly_crystallised": false, "density_g_cm3": 3.032, "optical_permittivity_zz": 3.366, "gap_ev": {"r2scan": 3.49, "hse06": 4.815, "dielectric_dependent_pbe0": 6.063, "dielectric_dependent_pbe0_with_vibrations": 5.922}, "cations": {"Al": {"anions_around": 4.5, "median_bond_angstrom": 1.801}, "Ti": {"anions_around": 5.294, "median_bond_angstrom": 1.928}}, "largest_force_left_ev_angstrom": 0.041, "structure_from_learned_potential": {"lattice_angstrom": [[11.405, 0.0, 0.0], [0.0, 11.405, 0.0], [0.0, 0.0, 11.405]], "sites_fractional": [["O", 0.045, 0.0873, 0.8575], ["Ti", 0.3034, 0.1397, 0.422], ["O", 0.0526, 0.9321, 0.6494], ["Al", 0.4016, 0.2374, 0.8626], ["Al", 0.7266, 0.0607, 0.8411], ["O", 0.8262, 0.2919, 0.6685], ["O", 0.2977, 0.491, 0.3942], ["Al", 0.4775, 0.4938, 0.7341], ["Al", 0.8967, 0.1033, 0.4178], ["O", 0.2228, 0.4206, 0.7067], ["O", 0.0404, 0.5844, 0.7744], ["O", 0.7968, 0.6964, 0.7839], ["O", 0.865, 0.1572, 0.2795], ["O", 0.3696, 0.6032, 0.7785], ["Ti", 0.4813, 0.7739, 0.252], ["O", 0.8094, 0.1936, 0.8962], ["O", 0.1186, 0.8273, 0.4556], ["Al", 0.4137, 0.5209, 0.1561], ["O", 0.0919, 0.3588, 0.3396], ["O", 0.3978, 0.2597, 0.393], ["O", 0.0409, 0.5364, 0.1765], ["Ti", 0.1538, 0.4988, 0.305], ["O", 0.2184, 0.6678, 0.6394], ["Al", 0.9882, 0.4745, 0.8912], ["O", 0.4497, 0.082, 0.1255], ["O", 0.981, 0.196, 0.5039], ["Al", 0.3192, 0.3383, 0.6188], ["Al", 0.1146, 0.6861, 0.5255], ["O", 0.2364, 0.9857, 0.0263], ["Ti", 0.1452, 0.5991, 0.0567], ["O", 0.2207, 0.2676, 0.5279], ["Al", 0.9474, 0.7051, 0.7496], ["Ti", 0.4378, 0.5365, 0.4426], ["O", 0.4633, 0.0762, 0.8257], ["O", 0.6844, 0.9138, 0.774], ["Al", 0.7438, 0.7123, 0.1596], ["O", 0.7845, 0.5179, 0.5362], ["O", 0.5953, 0.2171, 0.2823], ["O", 0.0083, 0.329, 0.8225], ["O", 0.6476, 0.023, 0.9698], ["Ti", 0.6433, 0.7606, 0.7768], ["O", 0.8457, 0.4862, 0.8026], ["Ti", 0.4423, 0.7032, 0.9157], ["O", 0.5681, 0.2306, 0.5522], ["Al", 0.3326, 0.008, 0.2044], ["O", 0.9745, 0.6098, 0.9873], ["Al", 0.9691, 0.8646, 0.5294], ["Al", 0.9906, 0.9613, 0.7864], ["O", 0.3399, 0.85, 0.1868], ["O", 0.1717, 0.0515, 0.4956], ["O", 0.7629, 0.5857, 0.0626], ["O", 0.512, 0.2382, 0.978], ["Ti", 0.2031, 0.5515, 0.7746], ["Al", 0.7742, 0.3126, 0.9879], ["O", 0.6211, 0.718, 0.9242], ["O", 0.2862, 0.6981, 0.9732], ["O", 0.1142, 0.7693, 0.0724], ["O", 0.0935, 0.5945, 0.4081], ["O", 0.9809, 0.8232, 0.8584], ["Al", 0.3703, 0.7207, 0.651], ["Ti", 0.7602, 0.2675, 0.2654], ["O", 0.5119, 0.8277, 0.3905], ["O", 0.339, 0.8566, 0.576], ["O", 0.2376, 0.9964, 0.7726], ["O", 0.455, 0.6133, 0.2743], ["O", 0.566, 0.9728, 0.5763], ["Ti", 0.7395, 0.502, 0.386], ["O", 0.6069, 0.7822, 0.1641], ["O", 0.1566, 0.4967, 0.9327], ["Al", 0.5513, 0.2918, 0.4097], ["Al", 0.1184, 0.9651, 0.3789], ["Al", 0.2618, 0.8358, 0.0467], ["O", 0.4434, 0.3934, 0.8453], ["O", 0.9027, 0.3961, 0.014], ["O", 0.4343, 0.4389, 0.5942], ["O", 0.4539, 0.6546, 0.5408], ["O", 0.0039, 0.4306, 0.5832], ["O", 0.981, 0.7213, 0.5989], ["Al", 0.8648, 0.4435, 0.6467], ["Ti", 0.4951, 0.0154, 0.974], ["Al", 0.5172, 0.4048, 0.9815], ["Ti", 0.4997, 0.1175, 0.6642], ["O", 0.4714, 0.5636, 0.0136], ["O", 0.7502, 0.6353, 0.3024], ["O", 0.3917, 0.234, 0.7039], ["Ti", 0.93, 0.2072, 0.7864], ["O", 0.7348, 0.3093, 0.429], ["O", 0.4344, 0.8605, 0.974], ["O", 0.8221, 0.4249, 0.2499], ["O", 0.3988, 0.0197, 0.3532], ["O", 0.6676, 0.415, 0.9378], ["O", 0.2671, 0.2075, 0.9193], ["O", 0.6625, 0.1297, 0.7122], ["Al", 0.5375, 0.2261, 0.135], ["Al", 0.9689, 0.7664, 0.0115], ["Al", 0.723, 0.2275, 0.5725], ["Ti", 0.7249, 0.9759, 0.6167], ["O", 0.3724, 0.0676, 0.5608], ["O", 0.5736, 0.4518, 0.3945], ["O", 0.1999, 0.0509, 0.2778], ["O", 0.7738, 0.0932, 0.511], ["O", 0.9651, 0.9675, 0.4044], ["O", 0.7019, 0.2559, 0.1089], ["O", 0.2587, 0.5379, 0.1627], ["Al", 0.1978, 0.0771, 0.9049], ["Al", 0.4471, 0.9349, 0.4806], ["O", 0.8149, 0.8675, 0.5601], ["O", 0.8588, 0.0347, 0.7484], ["Al", 0.8918, 0.5063, 0.1241], ["Ti", 0.7268, 0.5628, 0.8891], ["Ti", 0.2228, 0.9648, 0.6234], ["Ti", 0.07, 0.3211, 0.4945], ["O", 0.8581, 0.7979, 0.1058], ["O", 0.6105, 0.5649, 0.7662], ["O", 0.4775, 0.3806, 0.1367], ["O", 0.4794, 0.7758, 0.7571]]}, "structure_after_r2scan": {"lattice_angstrom": [[11.395, -0.198, -0.066], [-0.198, 11.788, 0.261], [-0.066, 0.261, 10.948]], "sites_fractional": [["O", 0.049, 0.0824, 0.8573], ["Ti", 0.3002, 0.1408, 0.4115], ["O", 0.0525, 0.9305, 0.6463], ["Al", 0.3962, 0.2447, 0.8767], ["Al", 0.7345, 0.0642, 0.848], ["O", 0.8128, 0.3008, 0.6726], ["O", 0.2978, 0.4771, 0.4023], ["Al", 0.4671, 0.4996, 0.7388], ["Al", 0.9179, 0.1292, 0.4538], ["O", 0.2093, 0.4153, 0.6695], ["O", 0.038, 0.5884, 0.7616], ["O", 0.7937, 0.6959, 0.7776], ["O", 0.8956, 0.1985, 0.3122], ["O", 0.3554, 0.5999, 0.7727], ["Ti", 0.4845, 0.7723, 0.2568], ["O", 0.8186, 0.1937, 0.8911], ["O", 0.0988, 0.8376, 0.4297], ["Al", 0.4176, 0.5116, 0.1599], ["O", 0.0855, 0.361, 0.374], ["O", 0.3955, 0.2564, 0.3668], ["O", 0.0448, 0.5241, 0.1751], ["Ti", 0.1531, 0.492, 0.3107], ["O", 0.2095, 0.6711, 0.6247], ["Al", 0.9871, 0.4728, 0.8842], ["O", 0.4574, 0.0735, 0.1207], ["O", 0.994, 0.2012, 0.5774], ["Al", 0.3287, 0.3313, 0.6187], ["Al", 0.104, 0.7008, 0.5061], ["O", 0.2451, 0.974, 0.0358], ["Ti", 0.1529, 0.5916, 0.0508], ["O", 0.2352, 0.2545, 0.5278], ["Al", 0.9448, 0.7066, 0.7425], ["Ti", 0.4369, 0.5335, 0.4422], ["O", 0.4652, 0.0598, 0.8341], ["O", 0.6832, 0.9145, 0.7789], ["Al", 0.7404, 0.7101, 0.1509], ["O", 0.7701, 0.523, 0.5357], ["O", 0.6045, 0.21, 0.288], ["O", 0.0086, 0.3317, 0.8121], ["O", 0.6572, 0.0204, 0.9806], ["Ti", 0.6451, 0.7661, 0.7746], ["O", 0.8445, 0.491, 0.7978], ["Ti", 0.4459, 0.6965, 0.916], ["O", 0.5573, 0.2291, 0.5507], ["Al", 0.3272, 0.0029, 0.1941], ["O", 0.9791, 0.6056, 0.9832], ["Al", 0.9619, 0.8742, 0.5219], ["Al", 0.99, 0.9615, 0.7859], ["O", 0.3441, 0.8465, 0.1965], ["O", 0.1686, 0.053, 0.4901], ["O", 0.7647, 0.5869, 0.0541], ["O", 0.5184, 0.245, 0.9773], ["Ti", 0.192, 0.5446, 0.7488], ["Al", 0.7796, 0.309, 0.9784], ["O", 0.6221, 0.7227, 0.9278], ["O", 0.2941, 0.6865, 0.9856], ["O", 0.1225, 0.7574, 0.0688], ["O", 0.1061, 0.6034, 0.3957], ["O", 0.9807, 0.8191, 0.8535], ["Al", 0.3638, 0.7205, 0.6424], ["Ti", 0.7706, 0.2745, 0.2727], ["O", 0.5131, 0.835, 0.3948], ["O", 0.3322, 0.858, 0.5727], ["O", 0.2386, 0.9911, 0.7801], ["O", 0.4515, 0.6134, 0.2735], ["O", 0.5639, 0.9815, 0.5762], ["Ti", 0.7293, 0.4993, 0.3815], ["O", 0.609, 0.7845, 0.162], ["O", 0.1566, 0.4961, 0.9193], ["Al", 0.5456, 0.2921, 0.4003], ["Al", 0.1085, 0.9789, 0.3664], ["Al", 0.2722, 0.8247, 0.0492], ["O", 0.4277, 0.3984, 0.8545], ["O", 0.9045, 0.3973, 0.0109], ["O", 0.4408, 0.4357, 0.5995], ["O", 0.4451, 0.6514, 0.5366], ["O", 0.9927, 0.4417, 0.5805], ["O", 0.9729, 0.7294, 0.5853], ["Al", 0.8535, 0.4455, 0.6426], ["Ti", 0.5046, 0.9953, 0.9808], ["Al", 0.5228, 0.4041, 0.9853], ["Ti", 0.4948, 0.1138, 0.671], ["O", 0.4797, 0.5591, 0.0133], ["O", 0.7378, 0.6312, 0.296], ["O", 0.3954, 0.2308, 0.7168], ["Ti", 0.9386, 0.2092, 0.7676], ["O", 0.7285, 0.319, 0.4332], ["O", 0.4322, 0.8465, 0.9758], ["O", 0.8176, 0.4311, 0.246], ["O", 0.3911, 0.0204, 0.3506], ["O", 0.6718, 0.4124, 0.9342], ["O", 0.2658, 0.1974, 0.9334], ["O", 0.66, 0.1289, 0.7172], ["Al", 0.5493, 0.215, 0.1351], ["Al", 0.9759, 0.757, 0.0104], ["Al", 0.7111, 0.2304, 0.5796], ["Ti", 0.7239, 0.9833, 0.6166], ["O", 0.3695, 0.0665, 0.5647], ["O", 0.564, 0.4473, 0.3863], ["O", 0.1987, 0.0592, 0.2634], ["O", 0.7783, 0.11, 0.5194], ["O", 0.9615, 0.9958, 0.4109], ["O", 0.7142, 0.2484, 0.1096], ["O", 0.2606, 0.519, 0.1621], ["Al", 0.1993, 0.0694, 0.9116], ["Al", 0.445, 0.9391, 0.4788], ["O", 0.809, 0.8789, 0.5586], ["O", 0.8586, 0.0338, 0.7496], ["Al", 0.8944, 0.5068, 0.1173], ["Ti", 0.7256, 0.5622, 0.8844], ["Ti", 0.2244, 0.9674, 0.6243], ["Ti", 0.0869, 0.3336, 0.5379], ["O", 0.8662, 0.7866, 0.1059], ["O", 0.5987, 0.5714, 0.7725], ["O", 0.485, 0.3779, 0.1435], ["O", 0.4777, 0.7694, 0.7518]]}, "run_times": ["r²SCAN and HSE06 on the channel's crystal in our DFT code (8 atoms): 26 s on 16 vCPUs (Intel Xeon).", "melt, quench and vibrations of the glass with PET-MAD, 6 runs (116 atoms): 2,642 to 3,675 s each on 4 vCPUs (AMD EPYC).", "r²SCAN relaxation of the glass in our DFT code, 6 runs (116 atoms): 158 to 396 s each on 16 vCPUs (AMD EPYC, Intel Xeon).", "levels of the glass in our DFT code, once with HSE06 and twice with dielectric-dependent PBE0, 6 runs (116 atoms): 231 to 496 s each on 16 vCPUs (AMD EPYC, Intel Xeon).", "melt and quench of the insulator on the channel with PET-MAD, 10 runs (231 atoms): 546 to 1,390 s each on 16 vCPUs (AMD EPYC, Intel Xeon).", "r²SCAN relaxation of the stack in our DFT code, 10 runs (231 atoms): 134 to 501 s each on 16 vCPUs (AMD EPYC, Intel Xeon)."]}